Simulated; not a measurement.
{"formula": "CaWO4", "space_group": "Cmc2_1", "property": "effective masses", "method": {"name": "r²SCAN without spin–orbit coupling or phonons, as the bare bands' conductivity masses, averaged over each edge's carriers at 300 K", "program": "The DFT code and BoltzTraP2 26.3.1", "known_error": "We have no test on bands as narrow as its holes', whose masses depend strongly on the functional, and whose real carriers often hop as small polarons, while in our tests the electrons' masses of 12 semiconductors were 8% off HSE06's."}, "notes": ["A carrier's mass is the harmonic mean over directions.", "The distance to the next band is the least at one k-point, among the states within 0.1 eV of the edge.", "Spin–orbit coupling on its heavy atoms can change the masses markedly.", "Values are capped at 50 mₑ. A heavier mass is only rough, and the interpolation's noise can make it far too light.", "Coordinates of k are in the reciprocal axes of the conventional cell.", "The remaining notes are on the crystal's structure and ground state.", "The gap in r²SCAN is typically 20 to 30% too narrow, by our tests."], "caution": "The crystal's structure or ground state is in some doubt; see the notes after the results.", "structure": {"cell": {"a": 3.822, "b": 14.762, "c": 5.465}, "sites": [["Ca", "4a", 0, 0.1806, 0], ["W", "4a", 0, 0.4105, 0.0505], ["O", "4a", 0, 0.0865, 0.5879], ["O", "4a", 0, 0.3059, 0.2566], ["O", "4a", 0, 0.3418, 0.7792], ["O", "4a", 0, 0.4785, 0.389]], "relaxed_in": "r²SCAN", "starting_structure": "a calculated one from the Alexandria database"}, "values": {"electron_mass_mₑ": 1.5, "electron_masses_by_direction_mₑ": {"along a": 0.88, "along c": 1.4, "along b": 4.2}, "electron_density_of_states_mass_mₑ": 3.1, "effective_density_of_conduction_states_at_300_K_per_cm3": 1.4e+20, "conduction_bottom_at": "near k = (0, 1, 0.38)", "distance_to_the_next_conduction_band_eV": 0.0, "hole_mass_mₑ": 3.4, "hole_masses_by_direction_mₑ": {"along a": 1.4, "along c": 6.9, "along b": "over 50"}, "hole_density_of_states_mass_mₑ": 9.7, "effective_density_of_valence_states_at_300_K_per_cm3": 7.5e+20, "valence_top_at": "near k = (0.5, 0, 0.33)", "distance_to_the_next_valence_band_eV": 0.0}, "ground_state": {"method": "r²SCAN", "program": "dft", "energy_above_hull_meV_per_atom": 102, "magnetic_order": "none"}, "notes_on_the_results": {"notes": ["Holes, whose edge lies at a point near k = (0.5, 0, 0.33): 1.41 mₑ along a, 6.87 along c and 65 along b, with a harmonic mean of 3.44. Their density-of-states mass, with all bands and valleys, is 9.67 mₑ. At the edge's own wavevector, the next band lies 0.11 eV lower. Among the states within 0.1 eV of the edge, that vertical distance falls to zero.", "The remaining notes are on the crystal's structure and ground state.", "The crystal lies 102 meV per atom above another structure of this formula, a measured one (COD 9009627) in space group I4_1/a."]}, "run_times": {"this_property": ["r²SCAN single point with band energies, 2 runs (12 atoms, 60 k-points): 11 s (bands at 2 k-points) and 25 s (bands at 80 k-points) on 4 vCPUs.", "r²SCAN single point with band energies, 5 runs (12 atoms, 60 k-points): from 11 s (bands at 279 k-points) to 19 s (bands at 320 k-points) on 16 vCPUs (AMD EPYC), summing to 71 s.", "BoltzTraP2, band interpolation and Boltzmann transport (12 atoms, 6 bands, 697 irreducible k-points): 36 s on 4 vCPUs (AMD EPYC).", "Together these used 24 vCPU-minutes."]}}